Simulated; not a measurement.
{"formula": "AgIn4SbSe8", "space_group": "R3m", "property": "lattice thermal conductivity", "of": {"temperature_K": 600}, "method": {"name": "the phonons' Boltzmann equation with three-phonon, four-phonon and isotope scattering but none by electrons, and wave-like tunnelling between branches, on forces from r²SCAN+rVV10", "program": "The DFT code, phono3py 4.13 and FourPhonon 1.3, with our own scripts for the force constants", "known_error": "In our tests near 300 K, some in PBEsol, crystals that were too anharmonic for this method or had imaginary modes came out at 0.3 to 4 times the measured value."}, "notes": ["The crystal is taken as perfectly ordered, and any mixing of its elements on one kind of site, as in a solid solution, would usually lower the conductivity, and greatly if their masses differ widely.", "An element's sites are numbered in the order in which the structure lists them.", "The supercells' electrons are smeared by 0.2 eV, which weakens any anomaly that comes from the Fermi surface.", "Wavevectors q are in the reciprocal axes of the conventional cell.", "The values leave out spin–orbit coupling.", "The remaining notes are on the crystal's structure and ground state.", "r²SCAN+rVV10 puts Cu's and Ag's filled d levels too high, so such a compound's gap is typically 0.6 to 1.1 eV too narrow, and can close."], "caution": "Some of these results are doubtful; see the notes after them.", "structure": {"cell": {"a": 8.111, "c": 19.74}, "sites": [["Ag", "3a", 0, 0, 0], ["In", "3a", 0, 0, 0.2484], ["In", "9b", 0.1738, 0.8262, 0.4584], ["Sb", "3a", 0, 0, 0.6333], ["Se", "3a", 0, 0, 0.3844], ["Se", "3a", 0, 0, 0.8687], ["Se", "9b", 0.1594, 0.8406, 0.7139], ["Se", "9b", 0.1739, 0.8261, 0.2025]], "relaxed_in": "r²SCAN+rVV10", "starting_structure": "a calculated one from the Alexandria database"}, "values": {"conductivity_W_per_m_K": null}, "ground_state": {"method": "r²SCAN+rVV10", "program": "dft", "energy_above_hull_meV_per_atom": 25, "magnetic_order": "none"}, "notes_on_the_results": {"notes": ["The conductivity isn't settled, since in displacements as large as thermal motion's at 600 K the cubic forces are 30.5% of the harmonic ones, and we trust force constants of the lattice at rest only up to 30%. The fitted force constants give no imaginary phonon.", "Its phonons' widths are on average 11.4% of their frequencies, where we trust this perturbation theory only up to 8%. The solution itself came to 0.62 W/(m K), as a mean over directions. That and the figures below may be far off, and count as no values. In our tests, crystals that were too anharmonic mostly came out at 0.4 to 0.9 times their measured conductivities, but CuI at 4 times. The force constants were fitted to the forces in 100 randomly displaced supercells, without the long-range forces of Born charges, which need a gap.", "By direction, the solution came to 0.61 W/(m K) in the plane of a and b, and 0.63 along c.", "In r²SCAN+rVV10 the crystal has no gap, or one of under 0.1 eV. Heat that electrons carry, which is most of a good metal's, is left out, and so is their scattering of phonons. In our test, InAs, InSb and black phosphorus, whose calculated gaps are under 0.1 eV, came within 13% of their measured conductivities. Cu, TiC and θ-TaN came within 15% of the lattice's part in published calculations that have that scattering, but W was 4 times as high. Al was about 2 to 3.5 times as high as published even without it. TiN, HfN, TaC and NbC, which were checked for their high values, were 4 to 9 times as high as published lattice parts.", "The heat capacity is 1.53 MJ/(m³ K). In displacements as large as classical thermal motion's, the cubic forces are 31% of the harmonic ones. The strongest bonds set that figure, which says little of a loosely held atom. Over all the modes, most of which carry little heat, the phonons' widths are on average 11.4% of their frequencies. Four-phonon collisions make 24% of the scattering of those that carry the heat.", "Half of the heat is carried by phonons below 21 cm⁻¹, and nine tenths below 82, in a spectrum that reaches 223. Half is carried by free paths of over 16 nm, in modes that hold 0.34% of the heat capacity. Half is carried by phonons that are faster than 1.7 km/s, and half by those that live longer than 7.7 ps. These medians follow whichever modes still carry the heat, so more scattering can raise them.", "By frequency, in steps of 20 cm⁻¹ from zero, the shares of the heat are 37, 39, 7, 6, 5 and 3%, with 4% above 120. By branch, counted from the lowest at each wavevector, the first 6 carry 22, 30, 21, 1, 1 and 7%, and the other 36 together 18%.", "These are the 8 modes with the largest shares of the heat on this mesh of 729 wavevectors, each with its number of equivalent wavevectors, its frequency, speed and lifetime, and their joint share: branch 3 at q = (1/9, 0, 0), ×6, 20 cm⁻¹, 3.8 km/s, 16 ps, 9.4%; branch 2 at q = (1/9, 0, 0), ×6, 9 cm⁻¹, 1.8 km/s, 41 ps, 5.7%; branch 1 at q = (1/9, 0, 0), ×6, 7 cm⁻¹, 1.5 km/s, 44 ps, 4.3%; branch 3 at q = (0, 0, 1/3), ×2, 21 cm⁻¹, 3.6 km/s, 17 ps, 4.0%; branch 3 at q = (1/9, 0, 1/3), ×6, 29 cm⁻¹, 3.5 km/s, 7.7 ps, 3.8%; branch 2 at q = (1/9, 0, 1/3), ×6, 14 cm⁻¹, 1.9 km/s, 23 ps, 3.2%; branch 2 at q = (0, 1/9, 1/3), ×6, 14 cm⁻¹, 1.7 km/s, 26 ps, 3.1%; branch 1 at q = (0, 1/9, 1/3), ×6, 13 cm⁻¹, 1.9 km/s, 22 ps, 3.0%. The modes nearest Γ also stand for the longer waves that the mesh misses, so their shares, and those of the lowest frequencies, depend on the mesh. The four-phonon rates are sampled at random, so the lifetime and share of a mode that is scattered mostly that way can be far off.", "It would be 20% higher without four-phonon scattering, the same with one isotope of each element, and the same by relaxation times, which treat every collision as resisting the flow. Tunnelling between modes gives 41% of it, or 0.25 W/(m K), which is left out of the shares of the heat above. Our own correction for the longest sound waves, which phono3py's mesh samples poorly, gives 10% of the conductivity. In grains of 100 nm, whose walls scatter every phonon, it is 0.54 W/(m K), or 87% as much. That includes 0.25 W/(m K) of tunnelling, which was calculated again with the walls' scattering added to the modes' widths. Of the heat in those grains, tunnelling aside, half is carried below 25 cm⁻¹ and nine tenths below 87, and the lowest three branches carry 66%. Tunnelling isn't calculated again for the mean values without four-phonon scattering and with one isotope of each element, but is held at 0.25 W/(m K).", "By the fitted force constants, the lowest optical mode at Γ is 33 cm⁻¹, moving the atoms mostly perpendicular to c, with 65% of its kinetic energy on In (65% on In2) and 35% on Se (27% on Se3); and the lowest mode of the waves that double the cell, at q = (1/2, 0, 1/2), is 20 cm⁻¹, moving the atoms mostly along c, with 38% of its kinetic energy on Se (19% on Se3 and 10% on Se4), 33% on In (33% on In2), 18% on Ag and 11% on Sb. Under 40 cm⁻¹ the fit can be off by tens of cm⁻¹, and can hide a weak instability. A mode can be low because its atoms are heavy, so these shares needn't show which atom is held most loosely.", "At 600 K its phonons are strongly damped. Heat then also shifts their frequencies, which is left out, and can change the value by a third or more.", "A separate calculation of its harmonic spectrum, by frozen waves, found no imaginary mode at its own wavevectors."]}, "run_times": {"this_property": ["Drawing of randomly displaced supercells: 2 s on 4 vCPUs (AMD EPYC).", "r²SCAN+rVV10 single point, 104 runs: from 19 s (42 atoms, 18 k-points) to 2.8 min (70 atoms, 18 k-points) on 16 vCPUs, summing to 2.0 h.", "phono3py and FourPhonon, phonon Boltzmann transport with three-phonon scattering and randomly sampled four-phonon processes, after a fit of force constants to given forces (14 atoms, 729 three-phonon q-points): 5.2 min on 16 vCPUs (Intel Xeon).", "Together these used 33 vCPU-hours."]}}